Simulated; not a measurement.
{"formula": "HfZn12", "space_group": "I4/mmm", "property": "optical response and colour of a metal", "method": {"name": "r²SCAN", "program": "dft", "known_error": "In our tests on 21 metals, its reflectance near 633 nm missed the measured one by 4 percentage points in the median, but by 19 to 28 in copper, TiN and AuAl₂, and in an earlier test by 38 in VN."}, "notes": ["The spectrum is that of independent particles, without local fields or spin–orbit coupling. The free electrons' damping isn't calculated, but taken as 0.1 eV. The transitions between bands are smeared by 0.1 eV, and their lifetimes, which would smooth peaks and dips, are left out.", "A reflectance is a flat surface's at normal incidence, and the colour is that of its mirror reflection in daylight. They and ε are means over polarisations. The film is free-standing and has that mean ε, and the sunlight is AM1.5G. The sphere is far smaller than the wavelength, and a value for a range is a mean over photon energy.", "The lowest plasmon is taken as the first energy at which ε₁ rises through zero with an ε₂ under 2, or under 5 if that zero is sharp. The strongest peak of energy loss can lie far higher. Over 8 eV ε₁ often grazes zero, so the plasmon can be many eV wide, and another zero could have counted. Its energy hasn't been tested against measurement."], "structure": {"cell": {"a": 8.575, "c": 5.118}, "sites": [["Hf", "2a", 0, 0, 0], ["Zn", "8f", 0.25, 0.25, 0.25], ["Zn", "8i", 0.3513, 0, 0], ["Zn", "8j", 0.2881, 0.5, 0]], "relaxed_in": "r²SCAN", "starting_structure": "a calculated one from the Alexandria database"}, "values": {"unscreened_plasma_energy_of_free_electrons_eV": 5.52, "least_unscreened_plasma_energy_over_polarisations_eV": 5.12, "polarisation_of_plasmon_and_onset": "along c", "lowest_plasmon_eV": 12.93, "interband_onset_eV": null, "reflectance_percent": {"450 nm": 65, "550 nm": 60, "633 nm": 58, "650 nm": 58}, "permittivity_at_633_nm": {"ε1": 6.5, "ε2": 31}, "interband_ε2": {"0.5 eV": 55, "0.75 eV": 41, "1 eV": 32, "1.25 eV": 27, "1.5 eV": 28, "2 eV": 31, "3 eV": 29, "5 eV": 5.2}, "colour_CIELAB": {"L*": 82, "a*": -1, "b*": -4, "C*": 4}, "sunlight_absorbed_by_an_opaque_piece_percent": 37, "daylight_through_a_10_nm_film_percent": 12, "width_of_hyperbolic_range_eV": 0.0, "absorption_of_a_small_sphere_in_water_um2_per_um3": {"400 to 700 nm": 7.8, "700 to 1350 nm": 4.4}, "mean_interband_ε2_from_800_to_2500_nm": 35}, "ground_state": {"method": "r²SCAN", "program": "dft", "energy_above_hull_meV_per_atom": 0, "magnetic_order": "none"}, "notes_on_the_results": {"notes": ["The free electrons' plasma energy is 5.52 eV (5.1 across c and 6.2 along c). The plasmon is given for light polarised along c, where the crystal conducts best. That polarisation's ε₁ first rises through zero at 1.46 eV, but with an ε₂ of 27 that is too damped to count as a plasmon. The lowest zero that is sharp, or has little loss, is the plasmon at 12.93 eV.", "Up to 8 eV, the mean ε₂ of the transitions between bands has a local peak of 36 at 2.4 eV. For light polarised along c, the ε₂ of the transitions between bands is already over 1 at 0.3 eV, the lowest energy that is looked at, so no onset is given. A clear window, in which it stays under 1 just above the plasmon, is looked for only where the plasmon lies under 5 eV.", "At 633 nm, depending on the polarisation, it reflects 56% across c and 61% along c, a contrast of 5 points.", "The absorption of a small sphere of it in water has no strong, clear peak between 0.5 and 5 eV, but rises to 48 μm² per μm³ by 5 eV. The sphere's plasmon needs ε₁ near −3.5 and a small ε₂.", "From 2.10 eV to 2.51 eV, ε₁ is negative for one polarisation and positive for another, and that is the widest of several such stretches. But to count as hyperbolic it has to be larger in size than ε₂ in both, and no such range is 0.05 eV wide. Within that stretch it comes nearest at 2.39 eV, where ε is 4.9 + 38i across c and −4.2 + 32i along c."]}, "run_times": {"this_property": ["r²SCAN single point with independent-particle optics (13 atoms, 320 k-points, 80-point k-mesh for the optics, 150 bands, k·p interpolation between the k-points): 96 s on 4 vCPUs (AMD EPYC)."]}}